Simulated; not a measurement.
{"stack_from_the_bottom_up": "W(110) | IrAl(110)", "subject": "The electrical resistance and the adhesion of a clean, sharp join of two conductors, as at the floor of a via in a chip's wiring.", "series": ["Sharp joins with W(110) (what changes is the other conductor, and with it the match of the lattices)", "Sharp joins with IrAl(110) (what changes is the other conductor, and with it the match of the lattices)"], "method": {"structure": "Plane-wave PAW r²SCAN in our DFT code, at 0 K, with a smooth cutoff centred on 570 eV and no spin–orbit coupling. The slab has 40 atoms and 27 Å², with vacuum beyond it and a dipole correction. Its crystals share one plane lattice, at which each bulk was relaxed along the normal. Each lead's outer planes keep that bulk's spacing, and the upper ones move as one block. The rest was relaxed with 30 k-points in the plane and 0.2 eV of Gaussian smearing, without spin.", "search": "The learned potentials PET-MAD-XS and PET-MAD proposed forms, in 360 relaxations and short anneals. Those varied each crystal's translation and twin, and the number of each lead's atoms at its face (by whole formula units), which come from or go to its bulk. 2 of 2 independent searches ended within 0.01 J/m² of PET-MAD's lowest. r²SCAN relaxed 1 form, and the lowest that kept both leads' crystals whole is given. The faces, their terminations and orientation, and the repeat were chosen, and not searched. The interfaces were kept sharp, so mixing and reaction weren't tried.", "resistance": "Landauer transmission at zero bias between two semi-infinite perfect crystals, from plane-wave PAW DFT in our DFT code, in r²SCAN, PBEsol, LAK (the meta-GGA of Lebeda, Aschebrock and Kümmel) and PBEsol+SOC (with spin–orbit coupling), all on one structure. The junction's potential comes from a slab of 80 atoms, with about 15 Å or more of each crystal, k-points that span 38 Å or more, a Gaussian smearing of 0.1 eV and no search for lower electronic states. Each crystal's potential comes from a bulk run of its own. The plane waves fade out smoothly around 570 eV in r²SCAN, 330 eV in PBEsol, 570 eV in LAK and 330 eV in PBEsol+SOC. The conductance per area, G, is averaged over the electrons' energies at 300 K, with the atoms at rest, and is summed over 164 inequivalent k-points in r²SCAN, on a fixed mesh of 18×18. With G₁ and G₂ the perfect crystals' ballistic conductances, the specific resistance is 1/G − (1/G₁ + 1/G₂)/2, a formula that takes the arriving electrons' directions to be randomised. 1 fΩ m² is 10⁻¹⁵ Ω m².", "adhesion": "The work of adhesion parts two materials. A bare lead is left with a perfect, pure face, for which any atoms come from or go to its bulk. Each half keeps the stack's plane lattice, and was shaken and relaxed by r²SCAN, with no search for reconstructions. The energies are single points with 62 k-points and 0.15 eV of smearing, extrapolated to none, each with a search for lower electronic states, which tries other magnetic orders in r²SCAN only. PBEsol and RPBE use r²SCAN's structures, scaled evenly to their own mean volume of the two leads."}, "checks_and_errors": {"resistance": "This method missed its lab check. On sharp joins of 27 pairs of elemental metals, the main method differed from the resistances measured in cold, mostly sputtered multilayers by a factor of 1.8 on average, with 16 too high, and several off by over threefold. A magnet counted by a quarter of the sum of its two spins' resistances. Without the 4 pairs that mix most in those samples the mean factor was 1.6. Where two pairs' measurements differ by over 75%, it ordered them rightly 83% of the time. Through a layer of h-BN it was many orders of magnitude under the one measurement, whose transferred sheet may not have been in clean contact. We found no usable measurement for a conducting liner, a residue or a compound's join. As a second code, SIESTA with TBtrans repeated 88 of our smaller junctions in PBEsol, on the same structures and by the same formula. Of those, 53 had a liner or residue, and 81 were drawn at random. It gave no result on 2 more. It hadn't finished 2 more. Our DFT code's whole resistance differed from SIESTA's by a median 1.9%, and by at most 17%.", "adhesion": "Works of adhesion missed our lab check, on 12 similar pairs, nearly all with Cu. Clean cells at 0 K differed from the measurements, most of which were made hot, by 99% of their size on average (10 too high).", "our_tests_of_these_stacks": "In 12 stacks, longer leads with refined k-points moved the resistance by under 4%, but by 9% through graphene. In eight, denser k-points moved the work by under 1%. Relaxing 4 Å more of each lead moved the work by up to 3%, and the resistance by up to 4% in six joins and by 5, 9 and 21% through three crystalline films. In 12 joins drawn at random, a search of twice the effort from another seed found a form over 0.01 J/m² lower once, by 0.02 J/m². Another orientation can change both values far more. ", "limits": "A real join is often rough, mixed or contaminated. A small repeat has no widely spaced misfit dislocations, and fixes the crystals' orientation and strain."}, "layers_in_r²SCAN": {"lower W": {"crystal": "bcc", "surface_cells": 4, "principal_strains_in_the_plane_percent": [-2.8, -2.8], "strain_along_the_normal_percent": 2.3}, "upper IrAl": {"crystal": "CsCl type", "surface_cells": 2, "principal_strains_in_the_plane_percent": [2.9, 2.9], "strain_along_the_normal_percent": -2.3, "least_angle_between_its_closest_rows_and_those_of_the_crystal_below_deg": 0}, "atoms_added_to_the_lower_and_the_upper_lead's_perfect_face": [0, 0]}, "resistance": {"by_method": {"r²SCAN": {"specific_resistance_fOhm_m2": 10.7, "conductance_per_fOhm_m2": 0.07792, "perfect_crystal's_ballistic_conductance_per_fOhm_m2": {"lower W": 0.904, "upper IrAl": 0.311}, "percent_of_channels_reflected": {"lower W": 91.4, "upper IrAl": 74.9}, "percent_that_must_reflect_for_want_of_a_channel_at_the_same_wavevector_of_this_cell": {"lower W": 68.0, "upper IrAl": 7.0}, "change_in_the_resistance_on_every_other_k_point_percent": -5.4}, "PBEsol": {"specific_resistance_fOhm_m2": 8.62, "conductance_per_fOhm_m2": 0.09386, "perfect_crystal's_ballistic_conductance_per_fOhm_m2": {"lower W": 0.976, "upper IrAl": 0.329}, "percent_of_channels_reflected": {"lower W": 90.4, "upper IrAl": 71.4}, "percent_that_must_reflect_for_want_of_a_channel_at_the_same_wavevector_of_this_cell": {"lower W": 68.0, "upper IrAl": 5.0}, "change_in_the_resistance_on_every_other_k_point_percent": -3.1}, "LAK": {"specific_resistance_fOhm_m2": 14.4, "conductance_per_fOhm_m2": 0.05931, "perfect_crystal's_ballistic_conductance_per_fOhm_m2": {"lower W": 0.781, "upper IrAl": 0.28}, "percent_of_channels_reflected": {"lower W": 92.4, "upper IrAl": 78.8}, "percent_that_must_reflect_for_want_of_a_channel_at_the_same_wavevector_of_this_cell": {"lower W": 69.0, "upper IrAl": 12.0}, "program's_estimate_of_the_k_sum's_error_in_the_conductance_percent": 0.9}, "PBEsol+SOC": {"specific_resistance_fOhm_m2": 11.0, "conductance_per_fOhm_m2": 0.07546, "perfect_crystal's_ballistic_conductance_per_fOhm_m2": {"lower W": 0.84, "upper IrAl": 0.294}, "percent_of_channels_reflected": {"lower W": 91.0, "upper IrAl": 74.3}, "percent_that_must_reflect_for_want_of_a_channel_at_the_same_wavevector_of_this_cell": {"lower W": 69.0, "upper IrAl": 12.0}, "change_in_the_resistance_on_every_other_k_point_percent": -0.8}}, "range_across_methods_as_percent_of_their_mean": 52.0, "what_it_adds_to_a_via_of_10_by_10_nm_in_r²SCAN_ohm": 107, "specific_resistance_if_the_join_scattered_every_electron_at_random_from_r²SCAN's_leads_fOhm_m2": 2.16}, "adhesion": {"lower W | upper IrAl": {"work_of_adhesion_J_m2": {"r²SCAN": 5.12, "PBEsol": 5.22, "RPBE": 4.35}, "work_functions_of_the_parted_faces_in_r²SCAN_eV": {"lower half": 5.02, "upper half": 5.13}}}, "with_copper_for_comparison": {"Cu(111) | W(110)": {"specific_resistance_fOhm_m2": {"r²SCAN": 3.02, "PBEsol": 2.52, "LAK": 4.1, "PBEsol+SOC": 2.96}, "work_of_adhesion_J_m2": {"r²SCAN": 3.84, "PBEsol": 4.06, "RPBE": 3.1}}, "Cu(111) | IrAl(110)": {"specific_resistance_fOhm_m2": {"r²SCAN": 5.2, "PBEsol": 4.75, "LAK": 6.27, "PBEsol+SOC": 5.09}, "work_of_adhesion_J_m2": {"r²SCAN": 3.13, "PBEsol": 3.31, "RPBE": 2.43}}}, "bonds_and_charges_in_r²SCAN": {"lower W | upper IrAl": {"spacing_of_the_two_first_layers_A": 2.25, "their_ranges_of_heights_A": [0.01, 0.01], "pairs_of_the_two_materials": {"W-Al": {"shortest_A": 2.72, "within_3.19_A": {"per_nm2": 29.8, "mean_A": 2.93}}, "W-Ir": {"shortest_A": 2.72, "within_3.43_A": {"per_nm2": 29.8, "mean_A": 2.92}}}, "atoms_at_the_interface": {"lower W": {"W": {"atoms": 4}}, "upper IrAl": {"Ir": {"atoms": 2}, "Al": {"atoms": 2}}}}, "the leads' deeper relaxed planes": {"lower W": {"W": {"atoms": 8}}, "upper IrAl": {"Ir": {"atoms": 4}, "Al": {"atoms": 4}}}}, "structure": {"about": "The relaxed slab. Its first 8 atoms and its next 8 are perfect crystal, which the lower and the upper lead continue.", "cell_A": [[5.337, 0.0, 0.0], [-1.779, 5.0317, 0.0], [0.0, 0.0, 33.0]], "atoms_A": [["W", 0.0, 0.0, 8.791], ["W", -0.889, 2.516, 8.791], ["W", 2.668, 0.0, 8.791], ["W", 1.779, 2.516, 8.791], ["W", 0.89, 1.258, 6.5], ["W", 0.0, 3.774, 6.5], ["W", 3.558, 1.258, 6.5], ["W", 2.668, 3.774, 6.5], ["Ir", 3.558, 1.258, 24.112], ["Ir", 0.0, 3.774, 24.112], ["Al", 2.669, 3.774, 24.112], ["Al", 0.89, 1.258, 24.112], ["Ir", 1.779, 2.516, 26.18], ["Ir", 0.0, 0.0, 26.18], ["Al", 2.669, 0.0, 26.18], ["Al", -0.889, 2.516, 26.18], ["W", 0.889, 1.258, 15.644], ["W", 0.0, 3.774, 15.653], ["W", 3.558, 1.258, 15.653], ["W", 2.668, 3.774, 15.644], ["W", 1.779, 2.516, 13.351], ["W", 2.668, 0.0, 13.385], ["W", -0.89, 2.516, 13.385], ["W", 0.0, 0.0, 13.351], ["W", 2.668, 3.774, 11.094], ["W", 3.558, 1.258, 11.072], ["W", 0.0, 3.774, 11.072], ["W", 0.889, 1.258, 11.094], ["Ir", 1.779, 2.516, 17.889], ["Ir", 0.0, 0.0, 17.889], ["Al", 2.668, 0.0, 17.898], ["Al", -0.89, 2.516, 17.898], ["Ir", 0.0, 3.774, 19.985], ["Ir", 3.558, 1.258, 19.985], ["Al", 0.89, 1.258, 19.977], ["Al", 2.669, 3.774, 19.977], ["Ir", 0.0, 0.0, 22.038], ["Ir", 1.779, 2.516, 22.038], ["Al", -0.889, 2.516, 22.067], ["Al", 2.669, 0.0, 22.067]]}, "run_times": ["r²SCAN relaxation of a bulk crystal, in our DFT code (1 atoms): 6 s on 8 vCPUs (AMD EPYC).", "r²SCAN relaxation of a bulk crystal, in our DFT code (2 atoms): 9 s on 16 vCPUs (AMD EPYC).", "r²SCAN relaxation of the bulk crystals on their common plane lattice, in our DFT code (2 atoms): 45 s on 16 vCPUs (AMD EPYC).", "search for the stack's forms with the learned potentials PET-MAD-XS and PET-MAD, 2 runs (40 atoms): 152 to 169 s each on 16 vCPUs (AMD EPYC).", "r²SCAN relaxation of the stack, in our DFT code (40 atoms): 157 s on 16 vCPUs (AMD EPYC).", "r²SCAN single point, in our DFT code, 3 runs (20 to 40 atoms): 239 to 1,263 s each on 16 vCPUs (AMD EPYC, Intel Xeon).", "r²SCAN relaxation of one of the parted halves, in our DFT code, 2 runs (20 atoms): 28 to 48 s each on 16 vCPUs (AMD EPYC).", "PBEsol relaxation of a bulk crystal, in our DFT code (1 atoms): 5 s on 8 vCPUs (AMD EPYC).", "PBEsol relaxation of a bulk crystal, in our DFT code (2 atoms): 21 s on 16 vCPUs (Intel Xeon).", "PBEsol single point, in our DFT code, 2 runs (20 atoms): 122 to 125 s each on 16 vCPUs (AMD EPYC).", "RPBE relaxation of a bulk crystal, in our DFT code (1 atoms): 5 s on 8 vCPUs (AMD EPYC).", "RPBE relaxation of a bulk crystal, in our DFT code (2 atoms): 15 s on 16 vCPUs (AMD EPYC).", "RPBE single point, in our DFT code, 2 runs (20 atoms): 118 to 192 s each on 16 vCPUs (AMD EPYC).", "PBEsol single point, in our DFT code (40 atoms): 22 s on one H200.", "RPBE single point, in our DFT code (40 atoms): 15 s on one H200.", "r²SCAN transmission in our DFT code (80 atoms): 52 s on one H200.", "PBEsol transmission in our DFT code (80 atoms): 44 s on one H200.", "LAK transmission in our DFT code, 2 runs (80 atoms): 84 to 394 s each on one H200.", "PBEsol+SOC transmission in our DFT code (80 atoms): 144 s on one H200."]}